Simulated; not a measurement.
{"formula": "Cs12O3Cl5", "space_group": "P-62m", "property": "relaxed structure and formation energy", "method": {"name": "r²SCAN+rVV10", "program": "dft"}, "notes": ["A learned potential took the relaxation's first steps, and DFT finished it. No distortion of lower symmetry was looked for, except any that an order of spins or orbitals brings, so the crystal may be unstable against one.", "The hull is built from a list of measured and predicted phases of these elements, in the same method. Most of those were relaxed by a learned potential and then loosely by DFT, which in a few left the potential's cell as it was.", "The states at the Fermi level are averaged over about 0.1 eV.", "A label such as Cs1 counts that element's sites, in the structure's order.", "The formation energy is relative to bcc Cs, O₂ molecules and Cl₂ molecules.", "Our list of phases has no other structure of this formula, so none was compared.", "Without a U, r²SCAN+rVV10 can turn an insulating oxide or halide with moments into a metal.", "r²SCAN+rVV10 can give a metal moments that are too large, or that the real one lacks, and can choose the wrong order."], "caution": "Some of these results are doubtful; see the notes after them.", "structure": {"cell": {"a": 13.809, "c": 4.575}, "sites": [["Cs", "3f", 0.1851, 0, 0], ["Cs", "3f", 0.4635, 0, 0], ["Cs", "6k", 0.2104, 0.7716, 0.5], ["O", "3g", 0.3401, 0, 0.5], ["Cl", "2c", "1/3", "2/3", 0], ["Cl", "3f", 0.711, 0, 0]], "relaxed_in": "r²SCAN+rVV10", "before_relaxation": {"source": "a calculated one from the Alexandria database", "space_group": "P-62m", "cell": {"a": 14.296, "c": 4.69}, "sites": [["Cs", "3f", 0.1874, 0, 0], ["Cs", "3f", 0.4609, 0, 0], ["Cs", "6k", 0.2106, 0.7732, 0.5], ["O", "3g", 0.3364, 0, 0.5], ["Cl", "2c", "1/3", "2/3", 0], ["Cl", "3f", 0.7082, 0, 0]]}}, "values": {"formation_energy_eV_per_atom": -1.692, "energy_above_hull_meV_per_atom": 32, "cohesive_energy_eV_per_atom": 2.91, "band_gap_eV": 0.0, "states_at_fermi_level_per_eV_per_atom": 0.1, "unenhanced_sommerfeld_coefficient_mJ_per_K2_per_mol_of_atoms": 0.23, "density_g_per_cm3": 4.0, "volume_Å3_per_atom": 37.77, "magnetic_order": "ferromagnetic", "kind_of_order_is_decided_in_this_method": false, "net_moment_μB_per_formula_unit": 0.8, "dimensions_of_bonding": 3, "is_polar": false, "nearest_neighbours_Å": {"Cs–O": 2.74, "Cs–Cl": 3.42}, "neighbours": {"Cs1": "2 O at 3.13 Å (94° apart) and 2 Cl at 3.50 Å [CsO₂Cl₂, with angles of 94, 96 and 162°]", "Cs2": "2 O at 2.85 Å (107° apart), 3 Cl (1 at 3.42 and 2 at 4.02 Å) and 1 Cs at 3.84 Å [distorted CsO₂Cl₃ trigonal bipyramid]", "Cs3": "1 O at 2.74 Å and 4 Cl (2 at 3.46 and 2 at 3.56 Å) [CsOCl₄ square pyramid]", "O": "6 Cs (2 at 2.74, 2 at 2.85 and 2 at 3.13 Å)", "Cl1": "9 Cs (6 at 3.56 and 3 at 4.02 Å)", "Cl2": "7 Cs (1 at 3.42, 4 at 3.46 and 2 at 3.50 Å)"}, "lowest_mixture_of_other_formulas": [{"formula": "Cs3OCl", "space_group": "Pnma", "share_of_atoms": 0.6, "formation_energy_eV_per_atom": -1.672, "structure_is_from": "the Materials Project"}, {"formula": "CsCl", "space_group": "Pm-3m", "share_of_atoms": 0.26, "formation_energy_eV_per_atom": -2.341, "structure_is_from": "the Materials Project"}, {"formula": "Cs11O3", "space_group": "P2_1/c", "share_of_atoms": 0.14, "formation_energy_eV_per_atom": -0.8, "structure_is_from": "the Materials Project"}], "energy_above_that_mixture_meV_per_atom": 32}, "notes_on_the_results": {"notes": ["The relaxed crystal is itself among the listed phases, one from Alexandria.", "The magnetic order is undecided, since no order with opposed spins was tried.", "It has no gap, as the valence and conduction bands overlap, by at least 0.34 eV."], "on_the_method": {"known_error": "On compounds with a large volume per atom in our tests, it missed measured formation enthalpies by 0.06 eV per atom and volumes by 1.7% on average. Its competing phases and elements may have used any of our builds. Put on one zero, their energies agreed within 0.13 meV per atom in nine of ten, but about one magnetic run in fifty ended in another state."}}, "run_times": {"relaxation_and_ground_state": ["The learned potential PET-MAD, first guess at the structure, which DFT may not use (20 atoms): 12 s on 4 vCPUs (AMD EPYC).", "r²SCAN+rVV10 single point (20 atoms, 20 k-points, spin-polarised): 35 s on 4 vCPUs (AMD EPYC).", "r²SCAN+rVV10 single point, 3 runs (20 atoms, 81 k-points, light settings): from 18 s to 28 s (spin-polarised) on 16 vCPUs (Intel Xeon), summing to 64 s.", "r²SCAN+rVV10 relaxation, 4 runs (20 atoms): from 34 s (176 k-points, spin-polarised, 2 steps) to 2.1 min (72 k-points, spin-polarised, 7 steps) on 16 vCPUs, summing to 4.2 min.", "r²SCAN+rVV10 single point with band energies, 3 runs (20 atoms, 176 k-points, spin-polarised): from 72 s (bands at 6 k-points) to 2.3 min (bands at 60 k-points) on 16 vCPUs (Intel Xeon), summing to 4.8 min.", "Together these used 2.7 vCPU-hours."]}}